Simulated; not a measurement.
{"formula": "CuInPoSe", "space_group": "I2_12_12_1", "property": "relaxed structure and formation energy", "method": {"name": "r²SCAN+rVV10", "program": "our DFT code", "known_error": "On compounds with a large volume per atom in our tests, it missed measured formation enthalpies by 0.06 eV per atom and volumes by 1.7% on average."}, "notes": ["A learned potential took the relaxation's first steps, and DFT finished it. No distortion of lower symmetry was looked for, except any that an order of spins or orbitals brings, so the crystal may be unstable against one.", "The values with spin–orbit coupling rest on a further run, with no atom moved. All the others leave it out. In our tests on six compounds, our DFT code and VASP differed by 0.01 eV per atom on average in the coupling's effect on the formation energy.", "The hull is built from a list of measured and predicted phases of these elements, in the same method. Most of those were relaxed by a learned potential and then loosely by DFT, which in a few left the potential's cell as it was.", "In our tests the cohesive energies of 22 transition metals missed by 0.4 eV per atom on average, and a compound carries its elements' errors in proportion.", "Without spin–orbit coupling, which lowers free atoms of Tl, Pb, Bi and Po, the cohesive energy is too high.", "The density takes Po's mass number as 209.", "Our list of phases has no other structure of this formula, so none was compared.", "Nearly all the compounds of Po from which the hull is built are copies of like elements' compounds, so a missing competing phase is likelier than usual.", "Polonium has no stable isotope, so this crystal is radioactive.", "r²SCAN+rVV10 puts Cu's and Ag's filled d levels too high, so such a compound's gap is typically 0.6 to 1.1 eV too narrow, and can close."], "caution": "Some of these results are doubtful; see the notes after them.", "values": {"formation_energy_eV_per_atom": -0.295, "energy_above_hull_meV_per_atom": 60, "cohesive_energy_eV_per_atom": 3.28, "band_gap_eV": 0.0, "states_at_fermi_level_per_eV_per_atom": 0.004, "unenhanced_sommerfeld_coefficient_mJ_per_K2_per_mol_of_atoms": 0.01, "density_g_per_cm3": 6.83, "volume_Å3_per_atom": 28.33, "magnetic_order": "none", "formation_energy_with_spin_orbit_eV_per_atom": -0.255, "band_gap_with_spin_orbit_eV": 0.0, "states_at_fermi_level_with_spin_orbit_per_eV_per_atom": 0.0, "dimensions_of_bonding": 3, "is_polar": false, "nearest_neighbours_Å": {"Cu–Se": 2.4, "In–Se": 2.68, "Cu–Po": 2.69}, "neighbours": {"Cu": "2 Se at 2.40 Å (119° apart) and 2 Po at 2.69 Å", "In": "2 Se at 2.68 Å and 2 Po at 2.86 Å", "Po": "2 Cu at 2.69 Å and 2 In at 2.86 Å", "Se": "2 Cu at 2.40 Å (108° apart) and 2 In at 2.68 Å [SeCu₂In₂ tetrahedron, angles 104 to 116°]"}, "shortest_distances_of_other_pairs_Å": {"Cu–Cu": 3.89, "Po–Po": 3.9}, "lowest_mixture_of_other_formulas": [{"formula": "CuInSe2", "space_group": "I-42d", "share_of_atoms": 0.5, "formation_energy_eV_per_atom": -0.537, "structure_is_from": "the Materials Project"}, {"formula": "In2Po5", "space_group": "C2/m", "share_of_atoms": 0.233, "formation_energy_eV_per_atom": -0.21, "structure_is_by_analogy": true}, {"formula": "In7Po10", "space_group": "R32", "share_of_atoms": 0.142, "formation_energy_eV_per_atom": -0.267, "structure_is_by_analogy": true}, {"formula": "Cu", "share_of_atoms": 0.125}], "energy_above_that_mixture_meV_per_atom": 60}, "structure": {"cell": {"a": 6.086, "b": 6.076, "c": 12.26}, "sites": [["Cu", "4c", 0, 0.25, 0.1509], ["In", "4c", 0, 0.25, 0.6301], ["Po", "4b", 0.25, 0.4501, 0], ["Se", "4a", 0.2302, 0, 0.25]], "relaxed_in": "r²SCAN+rVV10", "before_relaxation": {"source": "a guess, made by putting other elements into another crystal's structure, with its cell estimated from like compounds, by learned potentials and a fit to DFT's volumes", "space_group": "I2_12_12_1", "cell": {"a": 6.114, "b": 6.129, "c": 12.32}, "sites": [["Cu", "4c", 0, 0.25, 0.1513], ["In", "4c", 0, 0.25, 0.6293], ["Po", "4b", 0.25, 0.4541, 0], ["Se", "4a", 0.2309, 0, 0.25]]}}, "notes_on_the_results": {"notes": ["The states at the Fermi level are averaged over about 0.1 eV. The mesh of k-points doesn't resolve so few, so they and the Sommerfeld coefficient are only rough.", "The formation energy is relative to fcc Cu, fcc In, simple cubic Po and trigonal Se.", "The relaxed crystal is itself among the listed phases, one built by analogy with a form of CuInTeSe.", "No moments survive from a start with parallel spins.", "Any gap is under 0.05 eV, as the valence and conduction bands touch or nearly do. They are at most 0.01 eV apart.", "With spin–orbit coupling any gap is at most 0.05 eV."]}, "run_times": {"relaxation_and_ground_state": ["The learned potential PET-MAD, first guess at the structure, which DFT may not use (8 atoms): 13 s on 4 vCPUs (Intel Xeon).", "Our DFT code, r²SCAN+rVV10 single point, 3 runs (8 atoms): from 30 s (128 k-points, light settings) to 2.1 min (36 k-points, spin-polarised) on 4 vCPUs (Intel Xeon), summing to 3.9 min.", "Our DFT code, r²SCAN+rVV10 single point (8 atoms, 432 k-points): 28 s on 16 vCPUs (Intel Xeon).", "Our DFT code, r²SCAN+rVV10 relaxation (8 atoms, 200 k-points, 8 steps): 2.4 min on 16 vCPUs (Intel Xeon).", "Our DFT code, r²SCAN+rVV10 single point with band energies, 2 runs (8 atoms, 200 k-points): 47 s (bands at 185 k-points) and 81 s (bands at 521 k-points) on 16 vCPUs (Intel Xeon).", "Our DFT code, r²SCAN+rVV10 single point with band energies, 2 runs (8 atoms, 200 k-points): 90 s (bands at 13 k-points) and 92 s (bands at 21 k-points) on 4 vCPUs (Intel Xeon).", "Our DFT code, r²SCAN+rVV10 single point with density of states (8 atoms, 75 k-points, 600-point k-mesh for the density of states): 30 s on 16 vCPUs (Intel Xeon).", "Our DFT code, r²SCAN+rVV10+SOC single point with density of states (8 atoms, 75 k-points, 600-point k-mesh for the density of states): 3.0 min on 16 vCPUs (Intel Xeon).", "Our DFT code, r²SCAN+rVV10+SOC single point with band energies, 2 runs (8 atoms, 75 k-points): 60 s (bands at 11 k-points) and 6.1 min (with a search for the band edges over many further k-points) on 16 vCPUs (Intel Xeon).", "Together these used 4.6 vCPU-hours."]}}